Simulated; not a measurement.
{"material": "amorphous Sc₂Ti₂O₇ on 4H-SiC", "family": "amorphous insulators on GaN and silicon carbide", "design": {"channel": "4H-SiC", "host": "Ti", "guest": "Sc", "share": 0.5, "nitrogen": 0}, "what": "one periodic stack of amorphous Sc₂Ti₂O₇ and 4H-SiC(0001), with two interfaces", "formula": "Sc18Ti18C120H24O75Si120", "method": "Quenched from the melt with the learned potential PET-MAD, and partly relaxed in r²SCAN with the channel's inner planes held. The barriers use this stack's line-up, HSE06 edges for the channel, and dielectric-dependent PBE0 edges for the vibrating glass. The channel is two mirrored halves, whose backs are capped with hydrogen and face each other across a gap.", "check_against_measurements": {"summary": "Barriers for holes were compared with 18 photoemission values from three groups, mostly of simple oxides on GaN. A change of insulator within one group's values was 0.63 eV off, against 1.03 eV for predicting no change, but among the metal oxides alone it was hardly better than predicting no change. Barriers for electrons failed the same check (1.6 eV off, no better than no change), and oxynitrides, the interface's own dipole and the other properties are unchecked.", "properties": {"barrier for holes": {"bar": "missed, with an error in a change of 0.63 eV, where 0.5 was allowed and predicting no change gives 1.03", "least_change_taken_as_resolved": "0.65 eV"}}, "failed": {"barrier for electrons": "an error in a change of 1.63 eV, against a bar of 0.50 and 1.60 for predicting no change"}}, "known_limit": "Against 12 measured cases on GaN and SiC, ten of this method's conduction edges were within about 0.8 eV, as often high as low. MgO's was about 3 eV too low, and that of an oxide of Al and Ti 1.5 eV too high. So a change in the barrier for electrons between insulators was no better than predicting none.", "caveats": ["By our own rule, a cell is partly crystallised if its cations' strongest Bragg peak is over half a perfect crystal's. Glassy ones have 0.15 to 0.4 of it, and some lie between.", "The hybrid's gaps of these glasses can miss those of real films by about 2 eV either way. Silica's is 9.9 eV against a measured 8.9 (Afanas'ev and Stesmans, 2000), and MgO's barriers on GaN are 2.3 eV for holes and 0.1 for electrons, against a measured 1.2 and 2.8 (Supardan and colleagues, 2019)."], "quench_ps": 13.8, "partly_crystallised": false, "strongest_bragg_peak_of_the_cations": 0.29, "barriers_ev": {"electrons": -0.459, "holes": 2.407}, "r2scan_gap_at_one_k_point_ev": 1.54, "largest_force_left_ev_angstrom": 0.084, "structure_from_learned_potential": {"lattice_angstrom": [[9.228, 5.328, 0.0], [-9.228, 5.328, 0.0], [0.0, 0.0, 43.3]], "sites_fractional": [["Si", 0.9982, 0.4976, 0.6334], ["Si", 0.1679, 0.8365, 0.6346], ["Si", 0.0028, 0.0, 0.6338], ["Si", 0.1668, 0.3349, 0.6332], ["Si", 0.3371, 0.6676, 0.6332], ["Si", 0.336, 0.1669, 0.6316], ["Si", 0.4992, 0.4996, 0.6315], ["Si", 0.6709, 0.8356, 0.6349], ["Si", 0.5014, 0.001, 0.6332], ["Si", 0.6672, 0.3341, 0.632], ["Si", 0.8325, 0.6633, 0.6318], ["Si", 0.8341, 0.167, 0.6323], ["C", 0.1674, 0.6671, 0.6203], ["C", 0.3345, 0.9997, 0.6183], ["C", 0.1683, 0.1673, 0.6189], ["C", 0.3337, 0.5005, 0.6181], ["C", 0.5037, 0.8344, 0.619], ["C", 0.5014, 0.334, 0.6174], ["C", 0.6667, 0.6679, 0.6189], ["C", 0.8355, 0.0002, 0.6189], ["C", 0.6676, 0.1679, 0.6182], ["C", 0.8338, 0.4987, 0.6177], ["C", 0.0001, 0.8322, 0.6185], ["C", 1.0, 0.3336, 0.618], ["Si", 0.1667, 0.6668, 0.5756], ["Si", 0.3333, 0.9996, 0.5749], ["Si", 0.1665, 0.1665, 0.5751], ["Si", 0.3332, 0.5001, 0.5747], ["Si", 0.5009, 0.8335, 0.5753], ["Si", 0.5002, 0.3333, 0.5743], ["Si", 0.6666, 0.6675, 0.575], ["Si", 0.8335, 0.9997, 0.5752], ["Si", 0.6667, 0.1669, 0.5748], ["Si", 0.8336, 0.4996, 0.5745], ["Si", 0.0002, 0.8333, 0.5751], ["Si", 0.9998, 0.3334, 0.5748], ["C", 0.1667, 0.5, 0.5603], ["C", 0.3333, 0.8333, 0.5603], ["C", 0.1667, 1.0, 0.5603], ["C", 0.3333, 0.3333, 0.5603], ["C", 0.5, 0.6667, 0.5603], ["C", 0.5, 0.1667, 0.5603], ["C", 0.6667, 0.5, 0.5603], ["C", 0.8333, 0.8333, 0.5603], ["C", 0.6667, 1.0, 0.5603], ["C", 0.8333, 0.3333, 0.5603], ["C", 0.0, 0.6667, 0.5603], ["C", 0.0, 0.1667, 0.5603], ["Si", 0.1667, 0.5, 0.5166], ["Si", 0.3333, 0.8333, 0.5166], ["Si", 0.1667, 1.0, 0.5166], ["Si", 0.3333, 0.3333, 0.5166], ["Si", 0.5, 0.6667, 0.5166], ["Si", 0.5, 0.1667, 0.5166], ["Si", 0.6667, 0.5, 0.5166], ["Si", 0.8333, 0.8333, 0.5166], ["Si", 0.6667, 1.0, 0.5166], ["Si", 0.8333, 0.3333, 0.5166], ["Si", 0.0, 0.6667, 0.5166], ["Si", 0.0, 0.1667, 0.5166], ["C", 0.1667, 0.6667, 0.502], ["C", 0.3333, 0.0, 0.502], ["C", 0.1667, 0.1667, 0.502], ["C", 0.3333, 0.5, 0.502], ["C", 0.5, 0.8333, 0.502], ["C", 0.5, 0.3333, 0.502], ["C", 0.6667, 0.6667, 0.502], ["C", 0.8333, 0.0, 0.502], ["C", 0.6667, 0.1667, 0.502], ["C", 0.8333, 0.5, 0.502], ["C", 0.0, 0.8333, 0.502], ["C", 0.0, 0.3333, 0.502], ["Si", 0.1667, 0.6667, 0.4584], ["Si", 0.3333, 0.0, 0.4584], ["Si", 0.1667, 0.1667, 0.4584], ["Si", 0.3333, 0.5, 0.4584], ["Si", 0.5, 0.8333, 0.4584], ["Si", 0.5, 0.3333, 0.4584], ["Si", 0.6667, 0.6667, 0.4584], ["Si", 0.8333, 0.0, 0.4584], ["Si", 0.6667, 0.1667, 0.4584], ["Si", 0.8333, 0.5, 0.4584], ["Si", 0.0, 0.8333, 0.4584], ["Si", 0.0, 0.3333, 0.4584], ["C", 1.0, 0.5, 0.444], ["C", 0.1667, 0.8333, 0.444], ["C", 0.0, 0.0, 0.444], ["C", 0.1667, 0.3333, 0.444], ["C", 0.3333, 0.6667, 0.444], ["C", 0.3333, 0.1667, 0.444], ["C", 0.5, 0.5, 0.444], ["C", 0.6667, 0.8333, 0.444], ["C", 0.5, 1.0, 0.444], ["C", 0.6667, 0.3333, 0.444], ["C", 0.8333, 0.6667, 0.444], ["C", 0.8333, 0.1667, 0.444], ["Si", 1.0, 0.5, 0.4003], ["Si", 0.1667, 0.8333, 0.4003], ["Si", 0.0, 0.0, 0.4003], ["Si", 0.1667, 0.3333, 0.4003], ["Si", 0.3333, 0.6667, 0.4003], ["Si", 0.3333, 0.1667, 0.4003], ["Si", 0.5, 0.5, 0.4003], ["Si", 0.6667, 0.8333, 0.4003], ["Si", 0.5, 1.0, 0.4003], ["Si", 0.6667, 0.3333, 0.4003], ["Si", 0.8333, 0.6667, 0.4003], ["Si", 0.8333, 0.1667, 0.4003], ["C", 0.1667, 0.6667, 0.3857], ["C", 0.3333, 0.0, 0.3857], ["C", 0.1667, 0.1667, 0.3857], ["C", 0.3333, 0.5, 0.3857], ["C", 0.5, 0.8333, 0.3857], ["C", 0.5, 0.3333, 0.3857], ["C", 0.6667, 0.6667, 0.3857], ["C", 0.8333, 0.0, 0.3857], ["C", 0.6667, 0.1667, 0.3857], ["C", 0.8333, 0.5, 0.3857], ["C", 0.0, 0.8333, 0.3857], ["C", 0.0, 0.3333, 0.3857], ["H", 0.1667, 0.6667, 0.361], ["H", 0.3333, 0.0, 0.361], ["H", 0.1667, 0.1667, 0.361], ["H", 0.3333, 0.5, 0.361], ["H", 0.5, 0.8333, 0.361], ["H", 0.5, 0.3333, 0.361], ["H", 0.6667, 0.6667, 0.361], ["H", 0.8333, 0.0, 0.361], ["H", 0.6667, 0.1667, 0.361], ["H", 0.8333, 0.5, 0.361], ["H", 0.0, 0.8333, 0.361], ["H", 0.0, 0.3333, 0.361], ["Si", 0.001, 0.5035, 0.9984], ["Si", 0.1655, 0.8318, 0.0006], ["Si", 0.9997, 0.003, 0.0019], ["Si", 0.1643, 0.3349, 0.0004], ["Si", 0.332, 0.6692, 0.0004], ["Si", 0.328, 0.1613, 0.0005], ["Si", 0.4965, 0.4991, 0.0004], ["Si", 0.6684, 0.837, 0.9983], ["Si", 0.4998, 0.0009, 0.9988], ["Si", 0.6658, 0.338, 0.999], ["Si", 0.833, 0.6708, 0.9997], ["Si", 0.8291, 0.1685, 0.9983], ["C", 0.1646, 0.6662, 0.0151], ["C", 0.3324, 0.9983, 0.0144], ["C", 0.1662, 0.1686, 0.0154], ["C", 0.3322, 0.502, 0.0146], ["C", 0.5013, 0.8351, 0.0139], ["C", 0.4967, 0.3316, 0.0141], ["C", 0.6649, 0.668, 0.0138], ["C", 0.8319, 0.0035, 0.0143], ["C", 0.6647, 0.1699, 0.0137], ["C", 0.8338, 0.5035, 0.0136], ["C", 0.9995, 0.8344, 0.0148], ["C", 0.9965, 0.3345, 0.0134], ["Si", 0.166, 0.6662, 0.0582], ["Si", 0.3335, 0.9997, 0.0581], ["Si", 0.1667, 0.1672, 0.0585], ["Si", 0.3333, 0.5005, 0.0581], ["Si", 0.5006, 0.8338, 0.0576], ["Si", 0.4996, 0.3328, 0.0579], ["Si", 0.6663, 0.6671, 0.0577], ["Si", 0.8327, 0.0009, 0.0579], ["Si", 0.6664, 0.1673, 0.0575], ["Si", 0.8337, 0.5006, 0.0576], ["Si", 0.9998, 0.8331, 0.0583], ["Si", 0.9989, 0.3334, 0.0575], ["C", 0.1667, 0.5, 0.0726], ["C", 0.3333, 0.8333, 0.0726], ["C", 0.1667, 1.0, 0.0726], ["C", 0.3333, 0.3333, 0.0726], ["C", 0.5, 0.6667, 0.0726], ["C", 0.5, 0.1667, 0.0726], ["C", 0.6667, 0.5, 0.0726], ["C", 0.8333, 0.8333, 0.0726], ["C", 0.6667, 1.0, 0.0726], ["C", 0.8333, 0.3333, 0.0726], ["C", 0.0, 0.6667, 0.0726], ["C", 0.0, 0.1667, 0.0726], ["Si", 0.1667, 0.5, 0.1163], ["Si", 0.3333, 0.8333, 0.1163], ["Si", 0.1667, 1.0, 0.1163], ["Si", 0.3333, 0.3333, 0.1163], ["Si", 0.5, 0.6667, 0.1163], ["Si", 0.5, 0.1667, 0.1163], ["Si", 0.6667, 0.5, 0.1163], ["Si", 0.8333, 0.8333, 0.1163], ["Si", 0.6667, 1.0, 0.1163], ["Si", 0.8333, 0.3333, 0.1163], ["Si", 0.0, 0.6667, 0.1163], ["Si", 0.0, 0.1667, 0.1163], ["C", 0.1667, 0.6667, 0.1309], ["C", 0.3333, 0.0, 0.1309], ["C", 0.1667, 0.1667, 0.1309], ["C", 0.3333, 0.5, 0.1309], ["C", 0.5, 0.8333, 0.1309], ["C", 0.5, 0.3333, 0.1309], ["C", 0.6667, 0.6667, 0.1309], ["C", 0.8333, 0.0, 0.1309], ["C", 0.6667, 0.1667, 0.1309], ["C", 0.8333, 0.5, 0.1309], ["C", 0.0, 0.8333, 0.1309], ["C", 0.0, 0.3333, 0.1309], ["Si", 0.1667, 0.6667, 0.1745], ["Si", 0.3333, 0.0, 0.1745], ["Si", 0.1667, 0.1667, 0.1745], ["Si", 0.3333, 0.5, 0.1745], ["Si", 0.5, 0.8333, 0.1745], ["Si", 0.5, 0.3333, 0.1745], ["Si", 0.6667, 0.6667, 0.1745], ["Si", 0.8333, 0.0, 0.1745], ["Si", 0.6667, 0.1667, 0.1745], ["Si", 0.8333, 0.5, 0.1745], ["Si", 0.0, 0.8333, 0.1745], ["Si", 0.0, 0.3333, 0.1745], ["C", 1.0, 0.5, 0.1889], ["C", 0.1667, 0.8333, 0.1889], ["C", 0.0, 0.0, 0.1889], ["C", 0.1667, 0.3333, 0.1889], ["C", 0.3333, 0.6667, 0.1889], ["C", 0.3333, 0.1667, 0.1889], ["C", 0.5, 0.5, 0.1889], ["C", 0.6667, 0.8333, 0.1889], ["C", 0.5, 1.0, 0.1889], ["C", 0.6667, 0.3333, 0.1889], ["C", 0.8333, 0.6667, 0.1889], ["C", 0.8333, 0.1667, 0.1889], ["Si", 1.0, 0.5, 0.2326], ["Si", 0.1667, 0.8333, 0.2326], ["Si", 0.0, 0.0, 0.2326], ["Si", 0.1667, 0.3333, 0.2326], ["Si", 0.3333, 0.6667, 0.2326], ["Si", 0.3333, 0.1667, 0.2326], ["Si", 0.5, 0.5, 0.2326], ["Si", 0.6667, 0.8333, 0.2326], ["Si", 0.5, 1.0, 0.2326], ["Si", 0.6667, 0.3333, 0.2326], ["Si", 0.8333, 0.6667, 0.2326], ["Si", 0.8333, 0.1667, 0.2326], ["C", 0.1667, 0.6667, 0.2472], ["C", 0.3333, 0.0, 0.2472], ["C", 0.1667, 0.1667, 0.2472], ["C", 0.3333, 0.5, 0.2472], ["C", 0.5, 0.8333, 0.2472], ["C", 0.5, 0.3333, 0.2472], ["C", 0.6667, 0.6667, 0.2472], ["C", 0.8333, 0.0, 0.2472], ["C", 0.6667, 0.1667, 0.2472], ["C", 0.8333, 0.5, 0.2472], ["C", 0.0, 0.8333, 0.2472], ["C", 0.0, 0.3333, 0.2472], ["H", 0.1667, 0.6667, 0.2719], ["H", 0.3333, 0.0, 0.2719], ["H", 0.1667, 0.1667, 0.2719], ["H", 0.3333, 0.5, 0.2719], ["H", 0.5, 0.8333, 0.2719], ["H", 0.5, 0.3333, 0.2719], ["H", 0.6667, 0.6667, 0.2719], ["H", 0.8333, 0.0, 0.2719], ["H", 0.6667, 0.1667, 0.2719], ["H", 0.8333, 0.5, 0.2719], ["H", 0.0, 0.8333, 0.2719], ["H", 0.0, 0.3333, 0.2719], ["O", 0.3532, 0.6683, 0.6709], ["Sc", 0.1053, 0.4991, 0.8775], ["O", 0.9154, 0.2604, 0.7877], ["O", 0.4593, 0.5492, 0.7297], ["Ti", 0.226, 0.4406, 0.8268], ["Ti", 0.3387, 0.2032, 0.806], ["O", 0.3803, 0.2397, 0.7257], ["O", 0.1675, 0.8258, 0.9627], ["Ti", 0.7827, 0.2056, 0.7568], ["O", 0.7767, 0.2471, 0.8392], ["O", 0.762, 0.7072, 0.9056], ["O", 0.5854, 0.1293, 0.7341], ["Ti", 0.7886, 0.092, 0.8176], ["O", 0.4924, 0.485, 0.6696], ["Sc", 0.327, 0.257, 0.8724], ["O", 0.0632, 0.8905, 0.7952], ["O", 0.6481, 0.9318, 0.8396], ["Sc", 0.8291, 0.3404, 0.9335], ["Sc", 0.6395, 0.9872, 0.932], ["O", 0.6557, 0.041, 0.7844], ["O", 0.649, 0.4401, 0.7243], ["O", 0.2238, 0.5988, 0.7297], ["O", 0.2997, 0.8577, 0.9138], ["Sc", 0.6585, 0.0055, 0.6976], ["O", 0.2135, 0.0985, 0.8387], ["O", 0.8304, 0.1638, 0.6703], ["Ti", 0.4435, 0.6203, 0.8871], ["O", 0.0473, 0.8872, 0.913], ["O", 0.9387, 0.6619, 0.7198], ["O", 0.505, 0.848, 0.7279], ["O", 0.559, 0.8002, 0.8999], ["Ti", 0.8445, 0.4946, 0.7006], ["O", 0.2711, 0.58, 0.9072], ["Sc", 0.6571, 0.5216, 0.9333], ["O", 0.6779, 0.3624, 0.961], ["O", 0.4877, 0.3821, 0.7792], ["Ti", 0.0136, 0.9683, 0.8251], ["O", 0.9193, 0.0726, 0.8528], ["O", 0.6706, 0.169, 0.9013], ["O", 0.4498, 0.4527, 0.9016], ["Ti", 0.8889, 0.8662, 0.935], ["O", 0.0076, 0.9928, 0.6715], ["Sc", 0.8951, 0.6574, 0.8809], ["O", 0.046, 0.6213, 0.8999], ["Ti", 0.3992, 0.6692, 0.7109], ["O", 0.5608, 0.6568, 0.7907], ["Ti", 0.6785, 0.2917, 0.87], ["O", 0.0735, 0.4893, 0.8305], ["Sc", 0.9963, 0.0799, 0.7554], ["O", 0.5054, 0.9997, 0.9614], ["O", 0.8113, 0.1701, 0.9601], ["O", 0.3519, 0.1758, 0.6698], ["Ti", 0.9944, 0.1739, 0.89], ["O", 0.1965, 0.1907, 0.7821], ["O", 0.0057, 0.5112, 0.96], ["Sc", 0.9988, 0.3026, 0.6987], ["O", 0.7495, 0.4445, 0.9019], ["O", 0.5133, 0.006, 0.6703], ["Ti", 0.553, 0.2757, 0.7552], ["O", 0.5907, 0.6573, 0.8523], ["O", 0.846, 0.9968, 0.9102], ["O", 0.4909, 0.4843, 0.9623], ["O", 0.9762, 0.4806, 0.6714], ["O", 0.1114, 0.266, 0.7316], ["Sc", 0.3078, 0.3147, 0.9391], ["Sc", 0.7482, 0.8583, 0.8713], ["O", 0.6865, 0.8449, 0.6736], ["O", 0.3189, 0.6754, 0.963], ["O", 0.6615, 0.3454, 0.6706], ["O", 0.8263, 0.6825, 0.9613], ["O", 0.9978, 0.9948, 0.9643], ["O", 0.8931, 0.0044, 0.7976], ["O", 0.7162, 0.3295, 0.777], ["Sc", 0.2204, 0.0081, 0.7032], ["O", 0.5217, 0.2825, 0.8495], ["Sc", 0.8829, 0.4387, 0.8097], ["O", 0.9618, 0.3207, 0.9007], ["Sc", 0.9552, 0.7447, 0.7631], ["O", 0.7657, 0.5979, 0.7852], ["O", 0.359, 0.1388, 0.9043], ["Sc", 0.6128, 0.5156, 0.8239], ["O", 0.8328, 0.0953, 0.7302], ["Ti", 0.2023, 0.6224, 0.7705], ["O", 0.4237, 0.1135, 0.7826], ["O", 0.2892, 0.9156, 0.7368], ["Sc", 0.501, 0.7612, 0.8181], ["Sc", 0.2987, 0.3629, 0.7508], ["O", 0.2413, 0.4792, 0.7836], ["O", 0.337, 0.6158, 0.8479], ["Ti", 0.2459, 0.9855, 0.9277], ["Ti", 0.1969, 0.6873, 0.9347], ["O", 0.9062, 0.8167, 0.851], ["O", 0.1508, 0.327, 0.8608], ["O", 0.0296, 0.6045, 0.7777], ["O", 0.0401, 0.9468, 0.7305], ["O", 0.3114, 0.1463, 0.9624], ["O", 0.8237, 0.6476, 0.6695], ["O", 0.3741, 0.384, 0.8287], ["O", 0.1561, 0.1929, 0.9065], ["O", 0.1698, 0.3355, 0.9632], ["Ti", 0.6319, 0.6063, 0.758], ["Ti", 0.4421, 0.958, 0.7579], ["O", 0.6865, 0.8525, 0.9605], ["O", 0.7949, 0.5064, 0.844], ["O", 0.1583, 0.3412, 0.6701], ["O", 0.87, 0.3641, 0.7247], ["Ti", 0.5011, 0.3467, 0.6915], ["Sc", 0.8733, 0.8182, 0.6978], ["O", 0.3624, 0.7895, 0.7864], ["O", 0.1738, 0.8574, 0.6717], ["O", 0.7661, 0.7654, 0.7395]]}, "structure_after_r2scan": {"lattice_angstrom": [[9.228, 5.328, 0.0], [-9.228, 5.328, 0.0], [0.0, 0.0, 43.3]], "sites_fractional": [["Si", 0.9957, 0.4959, 0.6334], ["Si", 0.1656, 0.8342, 0.6343], ["Si", 1.0, 0.9965, 0.6337], ["Si", 0.1645, 0.3328, 0.6332], ["Si", 0.3339, 0.6653, 0.6339], ["Si", 0.3328, 0.1639, 0.6305], ["Si", 0.4966, 0.4971, 0.6316], ["Si", 0.6682, 0.833, 0.6345], ["Si", 0.4988, 0.999, 0.6329], ["Si", 0.6651, 0.3314, 0.6314], ["Si", 0.8303, 0.661, 0.6318], ["Si", 0.8311, 0.1638, 0.6325], ["C", 0.1652, 0.665, 0.6205], ["C", 0.3323, 0.9973, 0.6179], ["C", 0.1652, 0.165, 0.6188], ["C", 0.3316, 0.499, 0.6185], ["C", 0.5006, 0.8318, 0.6193], ["C", 0.4991, 0.332, 0.6173], ["C", 0.6646, 0.6654, 0.619], ["C", 0.8335, 0.9981, 0.619], ["C", 0.6657, 0.1654, 0.6181], ["C", 0.8321, 0.4971, 0.6177], ["C", 0.9976, 0.8298, 0.6185], ["C", 0.9975, 0.3314, 0.6184], ["Si", 0.1663, 0.6664, 0.5757], ["Si", 0.333, 0.999, 0.5747], ["Si", 0.1658, 0.1661, 0.5749], ["Si", 0.3329, 0.5, 0.5749], ["Si", 0.5003, 0.8329, 0.5753], ["Si", 0.4999, 0.3331, 0.5741], ["Si", 0.6661, 0.667, 0.5749], ["Si", 0.8333, 0.9994, 0.5751], ["Si", 0.6665, 0.1665, 0.5746], ["Si", 0.8334, 0.4994, 0.5744], ["Si", 0.9997, 0.8328, 0.575], ["Si", 0.9994, 0.333, 0.5749], ["C", 0.1667, 0.5, 0.5603], ["C", 0.3333, 0.8333, 0.5603], ["C", 0.1667, 1.0, 0.5603], ["C", 0.3333, 0.3333, 0.5603], ["C", 0.5, 0.6667, 0.5603], ["C", 0.5, 0.1667, 0.5603], ["C", 0.6667, 0.5, 0.5603], ["C", 0.8333, 0.8333, 0.5603], ["C", 0.6667, 1.0, 0.5603], ["C", 0.8333, 0.3333, 0.5603], ["C", 0.0, 0.6667, 0.5603], ["C", 0.0, 0.1667, 0.5603], ["Si", 0.1667, 0.5, 0.5166], ["Si", 0.3333, 0.8333, 0.5166], ["Si", 0.1667, 1.0, 0.5166], ["Si", 0.3333, 0.3333, 0.5166], ["Si", 0.5, 0.6667, 0.5166], ["Si", 0.5, 0.1667, 0.5166], ["Si", 0.6667, 0.5, 0.5166], ["Si", 0.8333, 0.8333, 0.5166], ["Si", 0.6667, 1.0, 0.5166], ["Si", 0.8333, 0.3333, 0.5166], ["Si", 0.0, 0.6667, 0.5166], ["Si", 0.0, 0.1667, 0.5166], ["C", 0.1667, 0.6667, 0.502], ["C", 0.3333, 0.0, 0.502], ["C", 0.1667, 0.1667, 0.502], ["C", 0.3333, 0.5, 0.502], ["C", 0.5, 0.8333, 0.502], ["C", 0.5, 0.3333, 0.502], ["C", 0.6667, 0.6667, 0.502], ["C", 0.8333, 0.0, 0.502], ["C", 0.6667, 0.1667, 0.502], ["C", 0.8333, 0.5, 0.502], ["C", 0.0, 0.8333, 0.502], ["C", 0.0, 0.3333, 0.502], ["Si", 0.1667, 0.6667, 0.4584], ["Si", 0.3333, 0.0, 0.4584], ["Si", 0.1667, 0.1667, 0.4584], ["Si", 0.3333, 0.5, 0.4584], ["Si", 0.5, 0.8333, 0.4584], ["Si", 0.5, 0.3333, 0.4584], ["Si", 0.6667, 0.6667, 0.4584], ["Si", 0.8333, 0.0, 0.4584], ["Si", 0.6667, 0.1667, 0.4584], ["Si", 0.8333, 0.5, 0.4584], ["Si", 0.0, 0.8333, 0.4584], ["Si", 0.0, 0.3333, 0.4584], ["C", 1.0, 0.5, 0.444], ["C", 0.1667, 0.8333, 0.444], ["C", 0.0, 0.0, 0.444], ["C", 0.1667, 0.3333, 0.444], ["C", 0.3333, 0.6667, 0.444], ["C", 0.3333, 0.1667, 0.444], ["C", 0.5, 0.5, 0.444], ["C", 0.6667, 0.8333, 0.444], ["C", 0.5, 1.0, 0.444], ["C", 0.6667, 0.3333, 0.444], ["C", 0.8333, 0.6667, 0.444], ["C", 0.8333, 0.1667, 0.444], ["Si", 1.0, 0.5, 0.4003], ["Si", 0.1667, 0.8333, 0.4003], ["Si", 0.0, 0.0, 0.4003], ["Si", 0.1667, 0.3333, 0.4003], ["Si", 0.3333, 0.6667, 0.4003], ["Si", 0.3333, 0.1667, 0.4003], ["Si", 0.5, 0.5, 0.4003], ["Si", 0.6667, 0.8333, 0.4003], ["Si", 0.5, 1.0, 0.4003], ["Si", 0.6667, 0.3333, 0.4003], ["Si", 0.8333, 0.6667, 0.4003], ["Si", 0.8333, 0.1667, 0.4003], ["C", 0.1667, 0.6667, 0.3857], ["C", 0.3333, 0.0, 0.3857], ["C", 0.1667, 0.1667, 0.3857], ["C", 0.3333, 0.5, 0.3857], ["C", 0.5, 0.8333, 0.3857], ["C", 0.5, 0.3333, 0.3857], ["C", 0.6667, 0.6667, 0.3857], ["C", 0.8333, 0.0, 0.3857], ["C", 0.6667, 0.1667, 0.3857], ["C", 0.8333, 0.5, 0.3857], ["C", 0.0, 0.8333, 0.3857], ["C", 0.0, 0.3333, 0.3857], ["H", 0.1667, 0.6667, 0.361], ["H", 0.3333, 0.0, 0.361], ["H", 0.1667, 0.1667, 0.361], ["H", 0.3333, 0.5, 0.361], ["H", 0.5, 0.8333, 0.361], ["H", 0.5, 0.3333, 0.361], ["H", 0.6667, 0.6667, 0.361], ["H", 0.8333, 0.0, 0.361], ["H", 0.6667, 0.1667, 0.361], ["H", 0.8333, 0.5, 0.361], ["H", 0.0, 0.8333, 0.361], ["H", 0.0, 0.3333, 0.361], ["Si", 0.004, 0.5045, 0.9989], ["Si", 0.1678, 0.8322, 0.0008], ["Si", 0.0023, 0.0037, 0.0025], ["Si", 0.1666, 0.3346, 0.0003], ["Si", 0.3343, 0.6689, 0.0004], ["Si", 0.3299, 0.1617, 0.0009], ["Si", 0.4981, 0.4987, 0.0006], ["Si", 0.6712, 0.8374, 0.9987], ["Si", 0.5021, 0.0013, 0.9991], ["Si", 0.6682, 0.3383, 0.9994], ["Si", 0.8349, 0.6713, 0.0003], ["Si", 0.8317, 0.1689, 0.9989], ["C", 0.1674, 0.667, 0.0151], ["C", 0.3344, 0.9986, 0.0145], ["C", 0.1681, 0.1691, 0.0156], ["C", 0.3339, 0.5019, 0.0145], ["C", 0.5032, 0.8349, 0.0138], ["C", 0.4988, 0.3317, 0.0141], ["C", 0.6662, 0.6678, 0.0138], ["C", 0.8342, 0.0038, 0.0145], ["C", 0.6668, 0.1702, 0.0139], ["C", 0.8363, 0.5041, 0.0138], ["C", 0.0018, 0.8349, 0.0149], ["C", 0.9991, 0.335, 0.0135], ["Si", 0.1664, 0.6663, 0.0583], ["Si", 0.3337, 0.9996, 0.0581], ["Si", 0.167, 0.1672, 0.0586], ["Si", 0.3335, 0.5005, 0.0581], ["Si", 0.5008, 0.8335, 0.0576], ["Si", 0.4998, 0.3326, 0.058], ["Si", 0.6662, 0.667, 0.0578], ["Si", 0.833, 0.0009, 0.058], ["Si", 0.6666, 0.1674, 0.0577], ["Si", 0.8341, 0.5007, 0.0577], ["Si", 0.0003, 0.833, 0.0584], ["Si", 0.9994, 0.3334, 0.0576], ["C", 0.1667, 0.5, 0.0726], ["C", 0.3333, 0.8333, 0.0726], ["C", 0.1667, 1.0, 0.0726], ["C", 0.3333, 0.3333, 0.0726], ["C", 0.5, 0.6667, 0.0726], ["C", 0.5, 0.1667, 0.0726], ["C", 0.6667, 0.5, 0.0726], ["C", 0.8333, 0.8333, 0.0726], ["C", 0.6667, 1.0, 0.0726], ["C", 0.8333, 0.3333, 0.0726], ["C", 0.0, 0.6667, 0.0726], ["C", 0.0, 0.1667, 0.0726], ["Si", 0.1667, 0.5, 0.1163], ["Si", 0.3333, 0.8333, 0.1163], ["Si", 0.1667, 1.0, 0.1163], ["Si", 0.3333, 0.3333, 0.1163], ["Si", 0.5, 0.6667, 0.1163], ["Si", 0.5, 0.1667, 0.1163], ["Si", 0.6667, 0.5, 0.1163], ["Si", 0.8333, 0.8333, 0.1163], ["Si", 0.6667, 1.0, 0.1163], ["Si", 0.8333, 0.3333, 0.1163], ["Si", 0.0, 0.6667, 0.1163], ["Si", 0.0, 0.1667, 0.1163], ["C", 0.1667, 0.6667, 0.1309], ["C", 0.3333, 0.0, 0.1309], ["C", 0.1667, 0.1667, 0.1309], ["C", 0.3333, 0.5, 0.1309], ["C", 0.5, 0.8333, 0.1309], ["C", 0.5, 0.3333, 0.1309], ["C", 0.6667, 0.6667, 0.1309], ["C", 0.8333, 0.0, 0.1309], ["C", 0.6667, 0.1667, 0.1309], ["C", 0.8333, 0.5, 0.1309], ["C", 0.0, 0.8333, 0.1309], ["C", 0.0, 0.3333, 0.1309], ["Si", 0.1667, 0.6667, 0.1745], ["Si", 0.3333, 0.0, 0.1745], ["Si", 0.1667, 0.1667, 0.1745], ["Si", 0.3333, 0.5, 0.1745], ["Si", 0.5, 0.8333, 0.1745], ["Si", 0.5, 0.3333, 0.1745], ["Si", 0.6667, 0.6667, 0.1745], ["Si", 0.8333, 0.0, 0.1745], ["Si", 0.6667, 0.1667, 0.1745], ["Si", 0.8333, 0.5, 0.1745], ["Si", 0.0, 0.8333, 0.1745], ["Si", 0.0, 0.3333, 0.1745], ["C", 1.0, 0.5, 0.1889], ["C", 0.1667, 0.8333, 0.1889], ["C", 0.0, 0.0, 0.1889], ["C", 0.1667, 0.3333, 0.1889], ["C", 0.3333, 0.6667, 0.1889], ["C", 0.3333, 0.1667, 0.1889], ["C", 0.5, 0.5, 0.1889], ["C", 0.6667, 0.8333, 0.1889], ["C", 0.5, 1.0, 0.1889], ["C", 0.6667, 0.3333, 0.1889], ["C", 0.8333, 0.6667, 0.1889], ["C", 0.8333, 0.1667, 0.1889], ["Si", 1.0, 0.5, 0.2326], ["Si", 0.1667, 0.8333, 0.2326], ["Si", 0.0, 0.0, 0.2326], ["Si", 0.1667, 0.3333, 0.2326], ["Si", 0.3333, 0.6667, 0.2326], ["Si", 0.3333, 0.1667, 0.2326], ["Si", 0.5, 0.5, 0.2326], ["Si", 0.6667, 0.8333, 0.2326], ["Si", 0.5, 1.0, 0.2326], ["Si", 0.6667, 0.3333, 0.2326], ["Si", 0.8333, 0.6667, 0.2326], ["Si", 0.8333, 0.1667, 0.2326], ["C", 0.1667, 0.6667, 0.2472], ["C", 0.3333, 0.0, 0.2472], ["C", 0.1667, 0.1667, 0.2472], ["C", 0.3333, 0.5, 0.2472], ["C", 0.5, 0.8333, 0.2472], ["C", 0.5, 0.3333, 0.2472], ["C", 0.6667, 0.6667, 0.2472], ["C", 0.8333, 0.0, 0.2472], ["C", 0.6667, 0.1667, 0.2472], ["C", 0.8333, 0.5, 0.2472], ["C", 0.0, 0.8333, 0.2472], ["C", 0.0, 0.3333, 0.2472], ["H", 0.1667, 0.6667, 0.2719], ["H", 0.3333, 0.0, 0.2719], ["H", 0.1667, 0.1667, 0.2719], ["H", 0.3333, 0.5, 0.2719], ["H", 0.5, 0.8333, 0.2719], ["H", 0.5, 0.3333, 0.2719], ["H", 0.6667, 0.6667, 0.2719], ["H", 0.8333, 0.0, 0.2719], ["H", 0.6667, 0.1667, 0.2719], ["H", 0.8333, 0.5, 0.2719], ["H", 0.0, 0.8333, 0.2719], ["H", 0.0, 0.3333, 0.2719], ["O", 0.3429, 0.6646, 0.6719], ["Sc", 0.1157, 0.5128, 0.8738], ["O", 0.9011, 0.2498, 0.7866], ["O", 0.4397, 0.5526, 0.7303], ["Ti", 0.257, 0.46, 0.8253], ["Ti", 0.3256, 0.2036, 0.8033], ["O", 0.3698, 0.2391, 0.7242], ["O", 0.1708, 0.8241, 0.9627], ["Ti", 0.7675, 0.2017, 0.7558], ["O", 0.7889, 0.2471, 0.8406], ["O", 0.769, 0.7113, 0.9071], ["O", 0.5728, 0.1277, 0.7353], ["Ti", 0.7874, 0.087, 0.8186], ["O", 0.4889, 0.48, 0.67], ["Sc", 0.335, 0.2567, 0.8724], ["O", 0.0528, 0.8789, 0.7949], ["O", 0.6512, 0.9331, 0.8428], ["Sc", 0.8405, 0.345, 0.935], ["Sc", 0.6455, 0.9893, 0.9329], ["O", 0.6333, 0.0217, 0.789], ["O", 0.6412, 0.4274, 0.7226], ["O", 0.1996, 0.593, 0.7341], ["O", 0.3064, 0.8608, 0.9143], ["Sc", 0.6471, 0.9952, 0.6972], ["O", 0.2165, 0.0998, 0.8375], ["O", 0.8249, 0.1575, 0.6707], ["Ti", 0.4532, 0.6239, 0.8863], ["O", 0.0506, 0.8883, 0.9142], ["O", 0.9219, 0.6531, 0.7208], ["O", 0.4834, 0.847, 0.7283], ["O", 0.5661, 0.8005, 0.9007], ["Ti", 0.834, 0.4906, 0.7002], ["O", 0.2744, 0.5838, 0.905], ["Sc", 0.6631, 0.5238, 0.9345], ["O", 0.6836, 0.3632, 0.9613], ["O", 0.4712, 0.386, 0.7757], ["Ti", 0.0151, 0.9668, 0.8246], ["O", 0.9251, 0.0749, 0.852], ["O", 0.6775, 0.1713, 0.9031], ["O", 0.4496, 0.4518, 0.9017], ["Ti", 0.8897, 0.8705, 0.9359], ["O", 0.003, 0.9853, 0.6717], ["Sc", 0.9057, 0.6656, 0.8827], ["O", 0.0578, 0.6295, 0.8989], ["Ti", 0.3682, 0.6653, 0.7132], ["O", 0.5362, 0.6837, 0.7904], ["Ti", 0.6982, 0.2991, 0.8727], ["O", 0.0987, 0.5183, 0.8236], ["Sc", 0.9769, 0.0737, 0.7553], ["O", 0.5094, 0.9996, 0.9617], ["O", 0.8166, 0.1715, 0.9606], ["O", 0.3435, 0.1691, 0.6688], ["Ti", 0.9958, 0.183, 0.8883], ["O", 0.18, 0.1839, 0.7807], ["O", 0.0118, 0.5125, 0.9602], ["Sc", 0.9927, 0.3057, 0.697], ["O", 0.7639, 0.4519, 0.9037], ["O", 0.5086, 0.004, 0.6701], ["Ti", 0.5475, 0.2825, 0.7546], ["O", 0.6071, 0.6473, 0.8561], ["O", 0.8535, 0.0043, 0.9097], ["O", 0.4933, 0.4827, 0.9624], ["O", 0.9719, 0.4777, 0.6717], ["O", 0.09, 0.2561, 0.7305], ["Sc", 0.3103, 0.3132, 0.9386], ["Sc", 0.7536, 0.8579, 0.8719], ["O", 0.6837, 0.8424, 0.6734], ["O", 0.3231, 0.6727, 0.9627], ["O", 0.6586, 0.3401, 0.67], ["O", 0.8296, 0.6843, 0.9619], ["O", 0.0024, 0.9979, 0.9648], ["O", 0.8843, 0.995, 0.798], ["O", 0.7047, 0.3278, 0.7784], ["Sc", 0.1922, 0.0065, 0.6999], ["O", 0.5416, 0.2958, 0.8546], ["Sc", 0.8829, 0.4278, 0.8101], ["O", 0.9661, 0.334, 0.898], ["Sc", 0.9256, 0.7343, 0.7636], ["O", 0.7374, 0.6017, 0.7885], ["O", 0.354, 0.1411, 0.9056], ["Sc", 0.6248, 0.5085, 0.8296], ["O", 0.8052, 0.0772, 0.7324], ["Ti", 0.1734, 0.6073, 0.7765], ["O", 0.4112, 0.1152, 0.7816], ["O", 0.2699, 0.9248, 0.7336], ["Sc", 0.4988, 0.817, 0.8128], ["Sc", 0.2828, 0.3565, 0.7479], ["O", 0.2381, 0.4699, 0.7827], ["O", 0.3588, 0.6343, 0.8463], ["Ti", 0.2467, 0.9818, 0.9289], ["Ti", 0.2035, 0.6853, 0.9342], ["O", 0.9153, 0.8212, 0.8521], ["O", 0.1533, 0.3434, 0.8569], ["O", 0.9975, 0.5902, 0.777], ["O", 0.0137, 0.9369, 0.7306], ["O", 0.3121, 0.146, 0.9628], ["O", 0.8195, 0.6441, 0.6696], ["O", 0.3859, 0.3825, 0.8287], ["O", 0.1599, 0.2079, 0.9036], ["O", 0.1731, 0.3336, 0.9631], ["Ti", 0.6007, 0.6118, 0.7621], ["Ti", 0.413, 0.9555, 0.7554], ["O", 0.6937, 0.8548, 0.9607], ["O", 0.8141, 0.5087, 0.8454], ["O", 0.1556, 0.3381, 0.6703], ["O", 0.8562, 0.3531, 0.7248], ["Ti", 0.4931, 0.3359, 0.6901], ["Sc", 0.8508, 0.8091, 0.698], ["O", 0.3254, 0.793, 0.7858], ["O", 0.1687, 0.8538, 0.6714], ["O", 0.7439, 0.7523, 0.7399]]}, "definitions": "The barrier for holes is the channel's valence edge less the insulator's, and that for electrons is the insulator's conduction edge less the channel's. By our own rule, the glass's valence edge passes over one filled level for every 20 anions, which in oxides usually puts it 0.2 to 0.7 eV under the highest, and with nitrogen can put it further. Its conduction edge passes over up to as many empty levels that are spread over fewer than ten atoms.", "run_times": ["r²SCAN and HSE06 on the channel's crystal (8 atoms): 8 s on 16 vCPUs (Intel Xeon).", "melt, quench and vibrations of the glass with PET-MAD, 6 runs (110 atoms): 2,311 to 3,301 s each on 4 vCPUs (AMD EPYC).", "r²SCAN relaxation of the glass in the DFT code, 6 runs (110 atoms): 186 to 826 s each on 16 vCPUs (AMD EPYC, Intel Xeon).", "levels of the glass in the DFT code, once with HSE06 and twice with dielectric-dependent PBE0, 6 runs (110 atoms): 238 to 871 s each on 16 vCPUs (AMD EPYC, Intel Xeon).", "melt and quench of the insulator on the channel with PET-MAD, 10 runs (279 atoms): 849 to 1,661 s each on 16 vCPUs (AMD EPYC, Intel Xeon).", "r²SCAN relaxation of the stack in the DFT code, 10 runs (375 atoms): 186 to 400 s each on 16 vCPUs (AMD EPYC, Intel Xeon)."]}